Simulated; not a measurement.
{"formula": "Ba2LaOsO6", "space_group": "Fm-3m", "property": "refractive index and optical absorption", "method": {"name": "r²SCAN by independent particles, moved to HSE06's gap, without excitons, local fields, phonons or spin–orbit coupling", "program": "dft", "known_error": "We have no test on magnets, and in our tests on 54 other crystals with direct gaps over 1.2 eV, it missed the refractive index measured below the gap by 3% on average."}, "notes": ["Spin–orbit coupling, which is left out, may change the gap and this spectrum.", "The onsets share the error of HSE06's gap. In our one test on a magnet of a 4d or 5d metal HSE06's gap was about 2 eV wider than the measured one, and in 44 magnetic insulators of 3d metals it missed by 0.7 eV on average.", "The remaining notes are on the crystal's structure and ground state.", "The magnetic orders were compared without spin–orbit coupling, which is strong on Os, and can change which is lowest.", "r²SCAN can choose the wrong magnetic order, or give one to a crystal that really has none."], "caution": "Some of these results are doubtful; see the notes after them.", "values": {"refractive_index_at_long_wavelengths": 2.2, "electronic_permittivity": 4.84, "refractive_index_at_589_nm": 2.34, "abbe_number": null, "onset_of_direct_absorption_at_1_per_μm_eV": 2.82, "onset_above_band_gap_eV": 0.87, "onset_of_direct_absorption_at_10_per_μm_eV": 2.9, "direct_absorption_at_589_nm_per_μm": 0, "efficiency_of_an_ideal_solar_cell_0.5_μm_thick_by_direct_absorption_percent": 5.0}, "structure": {"cell": {"a": 8.602}, "sites": [["Ba", "8c", 0.25, 0.25, 0.25], ["La", "4a", 0, 0, 0], ["Os", "4b", 0.5, 0.5, 0.5], ["O", "24e", 0.2722, 0, 0]], "relaxed_in": "r²SCAN", "starting_structure": "a calculated one from the Open Quantum Materials Database"}, "ground_state": {"method": "r²SCAN", "program": "dft", "energy_above_hull_meV_per_atom": 6, "magnetic_order": "antiferromagnetic"}, "notes_on_the_results": {"notes": ["Every transition is moved up by 1.14 eV, which makes the least direct gap 2.22 eV, as in HSE06. The band gap in HSE06 is 1.95 eV, and without phonons nothing is absorbed between the two.", "The transition across r²SCAN's least direct gap is weak: its Kane energy 2|p|²/m is 0.03 eV, as a mean over polarisations. That is summed over the 2 transitions within about 0.03 eV of the lowest. The first transition at that point whose mean Kane energy is 1 eV or more lies 2.11 eV higher.", "Direct absorption that is under 1 per μm, but can still matter in a thick piece, begins at the least direct gap of 2.22 eV.", "The polarisations' onsets lie close together: their spread, from where one reaches 1 per μm to where all do, is 0.07 eV.", "Up to 9 eV, the mean ε₂, smoothed by 0.1 eV, has peaks of 6.1 at 3.0 eV, 6.0 at 5.3 eV, 2.5 at 6.1 eV and 8.6 at 8.0 eV.", "The mean index rises by 0.2044 from 656 to 486 nm, for an Abbe number of 6.6, which doesn't count, since the crystal absorbs at or near those wavelengths.", "Sunlight (AM1.5G) offers 15.6 mA/cm² above the band gap of 1.95 eV, of which a film 500 nm thick on a mirror, with no reflection at its front, absorbs 3.4 by direct transitions. With only the radiative loss of a perfect absorber with that gap, a film's efficiency would be 5.0%. That is as uncertain as the absorption near the edge.", "The shift exceeds the gap that it corrects, so the strength of the absorption near the edge is uncertain. Where that absorption is strong, the index is uncertain too, even at long wavelengths. In a magnet one shift for all transitions is crude, and those within an ion's own shell, which colour many such crystals, are missing. Its magnetic order, with its orbitals, has less symmetry than the given structure, and so adds to any difference between polarisations. Domains, or warmth, would average that part out. If p, d or f levels of Os form a band edge, spin–orbit coupling mixes them, which can brighten a weak or forbidden transition, though not one that parity forbids. r²SCAN misplaces the f levels of La, so the transitions from or to them are unreliable.", "The order of its spins splits polarisations that the given structure makes alike, so the spread of the onsets is unsure, and the birefringence may owe something to that order.", "The remaining notes are on the crystal's structure and ground state.", "The crystal lies 6 meV per atom above another structure of this formula, one from our own calculations in space group C2/m.", "Without a U, the gap in r²SCAN of a compound with moments on an open d shell can be several times too narrow."]}, "run_times": {"this_property": ["HSE06 single point with band energies (20 atoms, 32 k-points, bands at 1 k-point, spin-polarised): 72 s on 16 vCPUs (Intel Xeon).", "r²SCAN single point with independent-particle optics (20 atoms, 108 k-points, 203 bands, k·p interpolation between the k-points, spin-polarised): 5.4 min on 4 vCPUs (Intel Xeon).", "r²SCAN single point with independent-particle optics (20 atoms, 108 k-points, 1 k-point for the optics, 81 empty bands, spin-polarised): 37 s on 16 vCPUs (Intel Xeon).", "Together these used 51 vCPU-minutes."]}}